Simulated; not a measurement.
{"formula": "KLiFe2Br8", "space_group": "P-3", "property": "magnetic ground state among collinear orders", "method": {"name": "r²SCAN+U+rVV10 (U = 2.5 eV on Fe)", "program": "dft", "known_error": "On oxides and halides with a U in our tests, it told rightly whether a magnet has a net moment or is an antiferromagnet in 158 of 184, missed measured ordered moments by 0.3 μB on average, and gave an order to 10 of 11 that really have none. Its competing phases and elements may have used any of our builds. Put on one zero, their energies agreed within 0.13 meV per atom in nine of ten, but about one magnetic run in fifty ended in another state."}, "notes": ["The moments are spins alone, and a site's is that within a sphere whose radius is about 0.4 of its atom's shortest bond.", "A label such as Br1 counts that element's sites, in the structure's order.", "In our tests on five chlorides and bromides, the gap in r²SCAN with a U was up to 1.5 eV too narrow."], "caution": "Some of these results are doubtful; see the notes after them.", "values": {"magnetic_order": "antiferromagnetic", "kind_of_order_is_decided_in_this_method": true, "net_moment_μB_per_formula_unit": 0.0, "site_moments_μB": {"Fe": [3.88, -3.88], "Br1": [0.14, -0.14], "Br2": [0.12, -0.12]}, "list_of_orders": [{"order": "the ground state's order (spins opposed in 2/3 of the Fe–Fe pairs at 6.00 Å and 2/3 at 6.10 Å)", "energy_meV_per_magnetic_atom": -6.2}, {"order": "spins opposed in 1/3 of the Fe–Fe pairs at 6.00 Å and 2/3 at 6.10 Å", "energy_meV_per_magnetic_atom": -5.7}, {"order": "spins opposed in 2/3 of the Fe–Fe pairs at 6.00 Å and 1/3 at 6.10 Å", "energy_meV_per_magnetic_atom": -5.3}, {"order": "spins opposed in 1/3 of the Fe–Fe pairs at 6.00 Å and 1/3 at 6.10 Å", "energy_meV_per_magnetic_atom": -5.1}, {"order": "spins opposed in all of the Fe–Fe pairs at 6.00 Å and all at 6.10 Å", "energy_meV_per_magnetic_atom": -3.8}, {"order": "parallel spins", "energy_meV_per_magnetic_atom": 0}]}, "structure": {"cell": {"a": 6.629, "c": 9.371}, "sites": [["K", "1a", 0, 0, 0], ["Li", "1b", 0, 0, 0.5], ["Fe", "2d", "1/3", "2/3", 0.2534], ["Br", "2d", "1/3", "2/3", 0.0031], ["Br", "6g", -0.0045, 0.324, 0.326]], "relaxed_in": "r²SCAN+U+rVV10 (U = 2.5 eV on Fe)", "starting_structure": "a calculated one from the Alexandria database"}, "ground_state": {"method": "r²SCAN+U+rVV10", "program": "dft", "energy_above_hull_meV_per_atom": 21}, "notes_on_the_results": {"notes": ["By their coarse meshes of k-points, the list's energies can be several meV off.", "Spins are opposed in 2/3 of the Fe–Fe pairs at 6.00 Å and in 2/3 at 6.10 Å. The spins form alternating (110) layers, 3.3 Å apart.", "This is the lowest state found from nine collinear starts. The list's distances and energies, per Fe, are from rougher runs with fewer k-points, on the structure relaxed from parallel spins. With the two compared states relaxed and with the full k-points, this state lies 5.9 meV per Fe below parallel spins. The list leaves out further states, from −3.2 up."]}}